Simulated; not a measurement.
{"material": "amorphous Si₉₅Li₅ oxide", "family": "silicate glasses and oxynitrides", "design": {"base": "Si", "second": "Li", "second_percent": 5, "third": null, "third_percent": 0, "fourth": null, "fourth_percent": 0, "nitrogen": 0}, "nominal_atomic_percent": {"Li": 1.71, "O": 65.81, "Si": 32.48}, "method": "The learned potential PET-MAD-S 1.6 cooled 6 melts of about 100 atoms (starting temperature 4400 to 4500 K) at 97 to 120 K/ps, with its pressure corrected to DFT's, to 45% of their starting temperature, and then to 300 K in a few ps. r²SCAN+rVV10 then relaxed each glass's atoms and volume at 0 K. Springs kept the hot anions from pairing. So fast a quench leaves more disorder than a real glass has, and the composition may really crystallise or unmix. VASP then calculated the cells in r²SCAN+rVV10 at one k-point, without spin. A cell counts as relaxed if no force is over 0.15 eV/Å. A learned potential proposes how the ions follow a strain or a field, and directions in which it slides are pinned. That can leave one cell's modulus a fifth too high. The moduli are Voigt's averages, an upper bound. Neighbours are counted within 1.32 times the cation's usual distance to its three nearest anions, and their means are over the cations. The mean bond length averages each kind of bond's median. The formation energy is from the elements' crystals and molecules, whose runs had their own cutoff and k-meshes, with no correction. The electrons' responses are plain r²SCAN's. The spectrum is of independent electrons on a finer mesh, with the empty bands raised by HSE06's shift. Tauc's line is fitted where α is 30,000 to 200,000 per cm, and no gap is given where it ends well below the cells' lowest transitions. The index is at 633 nm, from ε∞ in a finite field, with that spectrum's dispersion.", "check_against_measurements": {"summary": "Against measurements on dense films and bulk glasses of oxides and oxynitrides, this method's mean error, and its root-mean-square error in a change, were: density 1% low and 5% (45 cases); Young's modulus 18% low and 21% (29 cases); index 1% high and 3% (34 cases); dielectric constant κ 3% low and 37% (76 cases); Tauc gap 13% low and 23% (31 cases, and 1 with no value). Over amorphous materials of all sorts, they were 1% high and 2% for 50 bond lengths, and 1% high and 13% for 53 coordination numbers. No formation energy or thermal conductivity was compared.", "properties": {"density": {"bar": "met", "least_change_taken_as_resolved": "12%"}, "Young's modulus": {"bar": "missed, with an error in a change of 21% (23% among films), against a bar of 11% and 64% for predicting no change", "least_change_taken_as_resolved": "26%"}, "refractive index": {"bar": "missed, with an error in a change of 4.1% among films, against a bar of 3.5% and 19% for predicting no change", "least_change_taken_as_resolved": "7%"}, "dielectric constant κ": {"bar": "missed, with an error in a change of 37% (45% among films), against a bar of 15% and 90% for predicting no change", "least_change_taken_as_resolved": "45%"}, "Tauc gap": {"bar": "missed, with an error in a change of 23%, against a bar of 9% and 39% for predicting no change", "least_change_taken_as_resolved": "26%"}, "mean bond length": {"bar": "missed, with an error in a change of 2.7% among films, against a bar of 2% and 22% for predicting no change", "least_change_taken_as_resolved": "4%"}, "mean coordination number": {"bar": "missed, with an error in a change of 13% (15% among films), against a bar of 10% and 69% for predicting no change", "least_change_taken_as_resolved": "17%"}}}, "density_g_per_cm3": {"mean": 2.25, "standard_error": 0.022, "cells": 6}, "youngs_modulus_gpa": {"mean": 67.443, "standard_error": 1.533, "cells": 6}, "refractive_index": {"mean": 1.474, "standard_error": 0.007, "cells": 4}, "static_dielectric_constant": {"mean": 3.987, "standard_error": 0.082, "cells": 4}, "tauc_gap_ev": {"mean": 7.723, "standard_error": 0.123, "cells": 4}, "mean_coordination": {"mean": 3.976, "standard_error": 0.014, "cells": 6}, "mean_bond_length_angstrom": {"mean": 1.636, "standard_error": 0.005, "cells": 6}, "formation_energy_ev_per_atom": {"mean": -2.947, "standard_error": 0.009, "cells": 6}, "reuss_lower_bound_on_youngs_modulus_gpa": 59.304, "neighbours": {"Li": {"O": {"number": 3.4, "median_distance_angstrom": 1.993}}, "O": {"Li": {"number": 0.086, "median_distance_angstrom": 1.993}, "Si": {"number": 1.977, "median_distance_angstrom": 1.62}}, "Si": {"O": {"number": 4.005, "median_distance_angstrom": 1.62}}}, "spectrum": {"note": "Near and below the gap it includes the defect states that so fast a quench leaves.", "photon_energy_ev": [6.7, 7.2, 7.7, 8.2, 8.7, 9.2, 9.7, 10.2, 10.7], "epsilon_2": [0.009, 0.021, 0.033, 0.075, 0.177, 0.337, 0.623, 0.897, 1.256]}, "notes_on_the_results": {"remarks": ["HSE06's highest filled and lowest empty levels at Γ, which may be a defect's, lie 4.95, 6.27, 6.13, 6.30 eV apart in the cells. It puts the six levels on each side of the gap 1.10 eV further apart, on average, than r²SCAN does.", "Tauc's line is fitted to the cells' mean r²SCAN spectrum of independent electrons, raised by that much, where α is 30,000 to 200,000 cm⁻¹. α first reaches 10,000 cm⁻¹ at 7.85 eV and 100,000 cm⁻¹ at 9.30 eV.", "The cells' own indices are 1.489, 1.458, 1.466, 1.484, and those cells' mean density is 2.252 g/cm³."]}, "run_times": ["melt and quench on the learned potential PET-MAD-S 1.6 (with VASP's single points, to correct its pressure), 4 runs (99 to 102 atoms): 5,007 to 5,578 s each on 4 vCPUs (AMD EPYC, Intel Xeon).", "r²SCAN+rVV10 relaxation in VASP, 6 runs (99 to 102 atoms): 277 to 746 s each on 16 vCPUs (AMD EPYC, Intel Xeon).", "r²SCAN response to a field in VASP, 4 runs (99 to 102 atoms): 1,047 to 1,710 s each on 16 vCPUs (AMD EPYC, Intel Xeon).", "r²SCAN+rVV10 force constants in VASP, 4 runs (99 to 102 atoms): 393 to 779 s each on 16 vCPUs (AMD EPYC, Intel Xeon).", "r²SCAN+rVV10 elastic constants in VASP, 6 runs (99 to 102 atoms): 708 to 1,124 s each on 16 vCPUs (AMD EPYC, Intel Xeon).", "HSE06 levels in VASP, 4 runs (99 to 102 atoms): 110 to 184 s each on 16 vCPUs (AMD EPYC, Intel Xeon).", "r²SCAN optical spectrum in VASP, 4 runs (99 to 102 atoms): 369 to 601 s each on 16 vCPUs (AMD EPYC, Intel Xeon).", "melt and quench on the learned potential PET-MAD-S 1.6, 2 runs (99 atoms): 3,436 to 9,451 s each on 4 vCPUs (AMD EPYC, Intel Xeon).", "r²SCAN response to a field in VASP (again, by damped steps, as the Born charges had missed their sum rule), 3 runs (99 to 102 atoms): 1,494 to 2,213 s each on 16 vCPUs (AMD EPYC, Intel Xeon)."]}